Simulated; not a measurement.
{"material": "amorphous In₄₃Zn₃₉Sn₁₈ oxide", "nominal_atomic_percent": {"In": 17.95, "O": 58.25, "Sn": 7.52, "Zn": 16.28}, "how_its_cells_were_made": "The learned potential PET-MAD-S 1.6 cooled 6 melts of about 100 atoms (starting temperature 2800 to 3400 K) at 61 to 210 K/ps, with its pressure corrected to DFT's, to 45% of their starting temperature, and then to 300 K in a few ps. VASP, in r²SCAN+rVV10 without spin, then relaxed each glass's atoms and volume at 0 K. Springs kept the hot anions from pairing. So fast a quench leaves more disorder than a real glass has, and the composition may really crystallise or unmix.", "cell": "Number 3 of 6. One cell's values scatter about the glass's.", "atoms_in_the_cell": {"In": 18, "O": 60, "Sn": 8, "Zn": 17}, "structure": {"method": "A learned potential's quench, last relaxed in r²SCAN+rVV10 by our DFT code.", "cubic_cell_side_angstrom": 10.959, "positions_angstrom": {"In": [[9.3, 10.66, 6.66], [10.74, 10.25, 9.5], [10.77, 1.77, 4.42], [4.16, 1.16, 1.36], [7.18, 4.35, 7.46], [1.13, 1.03, 7.18], [1.19, 0.17, 1.75], [10.4, 3.45, 1.06], [9.96, 5.29, 8.92], [3.37, 9.64, 7.3], [10.75, 9.29, 4.11], [6.83, 9.04, 5.65], [7.22, 2.26, 0.75], [2.33, 6.55, 9.21], [7.7, 4.42, 3.26], [2.42, 3.81, 6.94], [7.33, 5.36, 10.77], [10.75, 5.81, 3.34]], "O": [[3.86, 7.48, 4.0], [1.78, 10.45, 8.6], [6.99, 3.73, 5.35], [6.51, 8.19, 3.68], [7.36, 7.6, 7.22], [10.19, 7.86, 2.64], [3.38, 3.37, 5.12], [5.69, 5.11, 3.32], [0.51, 6.55, 8.32], [0.8, 2.76, 6.05], [3.73, 8.06, 9.02], [1.91, 1.5, 3.43], [8.97, 1.56, 5.61], [8.98, 5.37, 7.04], [7.28, 10.57, 7.18], [1.92, 5.48, 3.62], [9.19, 1.65, 0.43], [2.11, 8.5, 6.14], [4.8, 8.77, 1.67], [4.5, 2.52, 2.87], [4.09, 6.07, 1.24], [1.97, 7.53, 0.13], [5.29, 3.38, 7.72], [8.75, 6.8, 10.01], [10.18, 0.93, 8.31], [5.87, 3.84, 0.28], [2.51, 3.86, 1.29], [1.51, 9.28, 2.82], [0.11, 3.86, 9.98], [0.18, 10.83, 5.61], [6.1, 0.46, 1.08], [0.2, 5.58, 1.31], [8.31, 3.93, 9.26], [0.93, 1.8, 0.48], [7.97, 9.46, 1.69], [10.74, 3.51, 3.2], [9.0, 8.79, 5.32], [3.1, 0.58, 6.27], [7.52, 2.36, 2.95], [4.34, 10.79, 3.32], [4.75, 10.95, 8.54], [3.82, 2.13, 10.49], [10.33, 0.21, 2.97], [8.73, 6.02, 3.99], [3.04, 4.66, 9.46], [7.0, 6.83, 1.35], [10.21, 9.06, 7.85], [6.03, 5.71, 8.95], [7.09, 10.69, 4.23], [10.87, 9.86, 0.51], [2.97, 10.59, 0.51], [7.09, 1.54, 9.57], [0.27, 7.03, 5.14], [8.54, 9.81, 9.79], [8.41, 4.23, 1.26], [6.17, 8.78, 9.79], [5.41, 1.48, 5.52], [5.02, 8.54, 6.63], [2.92, 5.79, 6.78], [2.22, 2.35, 8.43]], "Sn": [[5.61, 7.54, 8.29], [6.75, 10.63, 9.14], [2.0, 3.15, 10.36], [7.22, 1.67, 4.77], [3.66, 1.4, 4.49], [2.38, 6.76, 5.13], [5.27, 6.94, 2.55], [6.23, 10.02, 2.55]], "Zn": [[0.44, 8.06, 1.17], [8.7, 8.09, 8.55], [8.28, 7.66, 2.77], [3.13, 0.48, 9.64], [4.49, 4.17, 1.69], [3.56, 8.7, 0.12], [3.32, 9.15, 3.2], [9.03, 6.81, 5.8], [1.93, 3.52, 3.18], [7.73, 8.34, 0.08], [9.26, 10.86, 1.32], [4.86, 3.81, 9.55], [9.04, 2.08, 9.39], [4.89, 1.55, 7.39], [5.12, 4.01, 4.83], [2.15, 5.85, 1.38], [0.45, 7.92, 6.95]]}}, "density": {"method": "The volume that VASP's r²SCAN+rVV10 gave after the learned potential's quench.", "known_error": "It was 4% from the measured density (root mean square) in 45 oxide glasses and dense films.", "g_per_cm3": 6.42}, "thermal_conductivity": {"method": "Calculated by the harmonic theory of Allen and Feldman, in r²SCAN+rVV10 without spin, by our plane-wave PAW DFT code. That relaxed the cell's atoms again at its volume, to 0.003 eV/Å, and found its force constants by perturbation theory, at 500 eV and Γ. They were interpolated to 4×4×4 wavevectors, with the long-ranged forces of the Born charges. A mode's diffusivity sums its couplings to the others by the heat flux, and we gave that sum's delta function a Gaussian's standard deviation of 0.96 meV, which is four spacings of the lower half of the modes. The modes have Bose–Einstein statistics, and the structure is frozen at every temperature. Anharmonicity, the long free paths of sound waves, any electrons' heat and a film's interfaces are left out.", "known_error": "It usually reads low, and it failed its check on films. For about 55 bulk oxide glasses at room temperature, it gave a median 0.8 of the measured value, and 0.65 to 1.1 for eight in ten. About a quarter of those were measured as diffusivities, which we multiplied by our own heat capacities. For 19 oxide and nitride films the median was 0.8 too, but that range was 0.5 to 1.6, and it predicted the changes between one laboratory's films no better than assuming none. In–Zn and In–Ga–Zn oxides read 0.45 to 0.75, and no oxide of Hf or Zr could be checked. Other temperatures are nearly unchecked, and the cold values can be much lower still, as Si₃N₄'s was at 100 K.", "at_300_k_w_per_m_k": 0.767, "along_x_y_and_z_at_300_k_w_per_m_k": [0.78, 0.785, 0.737], "by_temperature_w_per_m_k": {"100 K": 0.434, "150 K": 0.57, "200 K": 0.662, "250 K": 0.725, "300 K": 0.767, "400 K": 0.818, "500 K": 0.846, "600 K": 0.862}}, "dielectric_response": {"method": "Perturbation theory in r²SCAN+rVV10 by our DFT code, on a shifted 2×2×2 mesh, with the ions' part from the harmonic modes at Γ. One soft mode can dominate that part in a cell.", "known_error": "These weren't themselves checked against measurements. In 356 oxide cells both constants were a median 2% above those of a method in VASP, whose static constant erred by about 25% against measured oxides. That one was 1.6 to 1.8 times too high for five of nine films with much La or Zr, and only 0.4 to 0.6 of the four highest measured constants, those of Nb₂O₅, SrTa₂O₆, LaLuO₃ and a bismuth borate.", "electronic_dielectric_constant": 4.38, "static_dielectric_constant": 16.4, "mean_born_charges_e": {"In": 3.25, "O": -2.11, "Sn": 3.9, "Zn": 2.17}}, "notes_on_the_results": {"remarks": ["1 of the 6 melts showed Bragg peaks at first, and ended amorphous only when cooled again, faster."]}, "run_times": ["r²SCAN+rVV10 relaxation, perturbation theory with a field and Allen–Feldman sums in our DFT code (103 atoms): 935 s on 16 vCPUs (AMD EPYC)."]}